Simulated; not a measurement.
{"series": "A molecule breaks one of a surface atom's bonds (the proton's relay: none; the surface: α-cristobalite SiO₂(101) with 4.9 single silanols per nm²; the site: 1; the bond: to *O (a back bond); the atom's end groups: F; the atom's bonds to the solid: 3; the atom's replaced neighbours: 2 CH₂)", "what_changes": "the etchant", "about": "These values are gathered from the members' own records, and the series may have further members that aren't given here. A pair of members is compared in the methods that have both. The methods disagree on it if two put it in opposite orders, each by more than any stated margin, and it's otherwise too close to tell if one is within that margin. Signs are counted likewise. A percentage is null where the mean size is within the margin. Agreement between methods doesn't show that they're right.", "quantities": [{"quantity": "the barrier from the lowest earlier minimum on the surface to the saddle, in eV", "methods_and_checks": [{"for": ["CH₃F"], "about": "Plane-wave PAW DFT on slabs in VASP 6.6.1, with no zero-point terms. A learned potential proposed the structures, r²SCAN+rVV10 converged them, and any other method is a single point on those. Where 17 saddles from the same search were set against experiments, mostly for small molecules on silicon and metals, r²SCAN+rVV10's energy from the gas was off by 0.38 eV on average (70% of their mean size), and too low in 16. Against seven measured activation energies of eliminations from silanes, halodisilanes and germanes in the gas, r²SCAN+rVV10 with zero-point terms was off by 0.18 eV on average (8%), and missed our mark on the changes between like reactions (0.28 eV off, or about 100% of their mean size). On those molecules ωB97M-V (7%) and CCSD(T) (5%) met our marks. The highest step of one atom's removal didn't predict the measured activation energies of eight whole etches of Si and SiO₂, and missed our mark. Three of those, all by halogens or their atoms, had a stage for which no path to a stable product was found, and the other five were off by 0.8 eV on average (about 80%). These checks, and any counts of repeated searches, are from calculations in our DFT code, another code. The quickest 26 of 28 steps that were searched afresh in both codes had the same sort of outcome, though in one a search found only a part of the path. Their r²SCAN+rVV10 barriers and other energies differed by a mean 0.018 eV (under 2%), and by at most 0.05 eV but for two reaction energies (0.13 and 0.28 eV), whose searches probably found different products. The other 2 weren't compared. RPBE has no dispersion term, so can put a state that dispersion binds, as it does a large adsorbed molecule, far too high. The methods' agreement is therefore also counted without it."}, {"for": ["HCl", "HF", "H₂O"], "about": "Plane-wave PAW DFT on slabs in VASP 6.6.1, with no zero-point terms. A learned potential proposed the structures, r²SCAN+rVV10 converged them, and any other method is a single point on those. Where 17 saddles from the same search were set against experiments, mostly for small molecules on silicon and metals, r²SCAN+rVV10's energy from the gas was off by 0.38 eV on average (70% of their mean size), and too low in 16. Against seven measured activation energies of eliminations from silanes, halodisilanes and germanes in the gas, r²SCAN+rVV10 with zero-point terms was off by 0.18 eV on average (8%), and missed our mark on the changes between like reactions (0.28 eV off, or about 100% of their mean size). On those molecules ωB97M-V (7%) and CCSD(T) (5%) met our marks. The highest step of one atom's removal didn't predict the measured activation energies of eight whole etches of Si and SiO₂, and missed our mark. Three of those, all by halogens or their atoms, had a stage for which no path to a stable product was found, and the other five were off by 0.8 eV on average (about 80%). These checks, and any counts of repeated searches, are from calculations in our DFT code, another code. The quickest 26 of 28 steps that were searched afresh in both codes had the same sort of outcome, though in one a search found only a part of the path. Their r²SCAN+rVV10 barriers and other energies differed by a mean 0.018 eV (under 2%), and by at most 0.05 eV but for two reaction energies (0.13 and 0.28 eV), whose searches probably found different products. The other 2 weren't compared. RPBE has no dispersion term, so can put a state that dispersion binds, as it does a large adsorbed molecule, far too high. The methods' agreement is therefore also counted without it. A value “on a cluster” is a hybrid's on the slab, corrected to the named method on a cluster that is cut from it, and so isn't independent of that hybrid's."}], "members": [{"member": "CH₃F", "note": "No path was found."}, {"member": "HCl", "note": "Only a later part of the step has a saddle."}, {"member": "HF", "r²SCAN+rVV10": 1.74, "CCSD(T) on a cluster": 1.97, "HSE06-D3(BJ)": 1.86, "rev-vdW-DF2": 1.73, "RPBE": 1.99, "ωB97M-V on a cluster": 1.85}, {"member": "H₂O", "r²SCAN+rVV10": 1.86, "CCSD(T) on a cluster": 2.04, "HSE06-D3(BJ)": 1.89, "rev-vdW-DF2": 1.76, "RPBE": 1.96, "ωB97M-V on a cluster": 1.93}], "agreement": {"margin": 0.03, "all methods but CCSD(T) on a cluster and RPBE and ωB97M-V on a cluster": {"on_each_member's_sign": {"agree": 2, "disagree": 0}, "on_each_pair's_order": {"agree": 0, "disagree": 0, "too_close_to_tell": 1}}, "all methods": {"on_each_member's_sign": {"agree": 2, "disagree": 0}, "on_each_pair's_order": {"agree": 0, "disagree": 0, "too_close_to_tell": 1}}, "HSE06-D3(BJ) against r²SCAN+rVV10": {"on_each_member's_sign": {"agree": 2, "disagree": 0}, "on_each_pair's_order": {"agree": 0, "disagree": 0, "too_close_to_tell": 1}, "mean_difference": 0.075, "mean_absolute_difference_as_percent_of_the_mean_size": 4.2, "mean_absolute_difference_in_changes_between_members_as_percent_of_their_mean_size": 75.0}, "rev-vdW-DF2 against r²SCAN+rVV10": {"on_each_member's_sign": {"agree": 2, "disagree": 0}, "on_each_pair's_order": {"agree": 0, "disagree": 0, "too_close_to_tell": 1}, "mean_difference": -0.055, "mean_absolute_difference_as_percent_of_the_mean_size": 3.1, "mean_absolute_difference_in_changes_between_members_as_percent_of_their_mean_size": 75.0}, "CCSD(T) on a cluster against r²SCAN+rVV10": {"on_each_member's_sign": {"agree": 2, "disagree": 0}, "on_each_pair's_order": {"agree": 1, "disagree": 0}, "mean_difference": 0.205, "mean_absolute_difference_as_percent_of_the_mean_size": 11.4, "mean_absolute_difference_in_changes_between_members_as_percent_of_their_mean_size": 41.7}, "RPBE against r²SCAN+rVV10": {"on_each_member's_sign": {"agree": 2, "disagree": 0}, "on_each_pair's_order": {"agree": 0, "disagree": 0, "too_close_to_tell": 1}, "mean_difference": 0.175, "mean_absolute_difference_as_percent_of_the_mean_size": 9.7, "mean_absolute_difference_in_changes_between_members_as_percent_of_their_mean_size": 125.0}, "ωB97M-V on a cluster against r²SCAN+rVV10": {"on_each_member's_sign": {"agree": 2, "disagree": 0}, "on_each_pair's_order": {"agree": 1, "disagree": 0}, "mean_difference": 0.09, "mean_absolute_difference_as_percent_of_the_mean_size": 5.0, "mean_absolute_difference_in_changes_between_members_as_percent_of_their_mean_size": 33.3}}}, {"quantity": "the largest rise on the whole way from the reactants to the products, any desorption included, in eV", "methods_and_checks": [{"for": ["CH₃F"], "about": "Plane-wave PAW DFT on slabs in VASP 6.6.1, with no zero-point terms. A learned potential proposed the structures, r²SCAN+rVV10 converged them, and any other method is a single point on those. Where 17 saddles from the same search were set against experiments, mostly for small molecules on silicon and metals, r²SCAN+rVV10's energy from the gas was off by 0.38 eV on average (70% of their mean size), and too low in 16. Against seven measured activation energies of eliminations from silanes, halodisilanes and germanes in the gas, r²SCAN+rVV10 with zero-point terms was off by 0.18 eV on average (8%), and missed our mark on the changes between like reactions (0.28 eV off, or about 100% of their mean size). On those molecules ωB97M-V (7%) and CCSD(T) (5%) met our marks. The highest step of one atom's removal didn't predict the measured activation energies of eight whole etches of Si and SiO₂, and missed our mark. Three of those, all by halogens or their atoms, had a stage for which no path to a stable product was found, and the other five were off by 0.8 eV on average (about 80%). These checks, and any counts of repeated searches, are from calculations in our DFT code, another code. The quickest 26 of 28 steps that were searched afresh in both codes had the same sort of outcome, though in one a search found only a part of the path. Their r²SCAN+rVV10 barriers and other energies differed by a mean 0.018 eV (under 2%), and by at most 0.05 eV but for two reaction energies (0.13 and 0.28 eV), whose searches probably found different products. The other 2 weren't compared. RPBE has no dispersion term, so can put a state that dispersion binds, as it does a large adsorbed molecule, far too high. The methods' agreement is therefore also counted without it."}, {"for": ["HCl", "HF", "H₂O"], "about": "Plane-wave PAW DFT on slabs in VASP 6.6.1, with no zero-point terms. A learned potential proposed the structures, r²SCAN+rVV10 converged them, and any other method is a single point on those. Where 17 saddles from the same search were set against experiments, mostly for small molecules on silicon and metals, r²SCAN+rVV10's energy from the gas was off by 0.38 eV on average (70% of their mean size), and too low in 16. Against seven measured activation energies of eliminations from silanes, halodisilanes and germanes in the gas, r²SCAN+rVV10 with zero-point terms was off by 0.18 eV on average (8%), and missed our mark on the changes between like reactions (0.28 eV off, or about 100% of their mean size). On those molecules ωB97M-V (7%) and CCSD(T) (5%) met our marks. The highest step of one atom's removal didn't predict the measured activation energies of eight whole etches of Si and SiO₂, and missed our mark. Three of those, all by halogens or their atoms, had a stage for which no path to a stable product was found, and the other five were off by 0.8 eV on average (about 80%). These checks, and any counts of repeated searches, are from calculations in our DFT code, another code. The quickest 26 of 28 steps that were searched afresh in both codes had the same sort of outcome, though in one a search found only a part of the path. Their r²SCAN+rVV10 barriers and other energies differed by a mean 0.018 eV (under 2%), and by at most 0.05 eV but for two reaction energies (0.13 and 0.28 eV), whose searches probably found different products. The other 2 weren't compared. RPBE has no dispersion term, so can put a state that dispersion binds, as it does a large adsorbed molecule, far too high. The methods' agreement is therefore also counted without it. A value “on a cluster” is a hybrid's on the slab, corrected to the named method on a cluster that is cut from it, and so isn't independent of that hybrid's."}], "members": [{"member": "CH₃F", "note": "No path was found."}, {"member": "HCl", "note": "Only a later part of the step has a saddle."}, {"member": "HF", "r²SCAN+rVV10": 1.74, "CCSD(T) on a cluster": 1.97, "HSE06-D3(BJ)": 1.86, "rev-vdW-DF2": 1.73, "RPBE": 1.99, "ωB97M-V on a cluster": 1.85}, {"member": "H₂O", "r²SCAN+rVV10": 1.86, "CCSD(T) on a cluster": 2.04, "HSE06-D3(BJ)": 1.89, "rev-vdW-DF2": 1.76, "RPBE": 1.96, "ωB97M-V on a cluster": 1.93}], "agreement": {"margin": 0.03, "all methods but CCSD(T) on a cluster and RPBE and ωB97M-V on a cluster": {"on_each_member's_sign": {"agree": 2, "disagree": 0}, "on_each_pair's_order": {"agree": 0, "disagree": 0, "too_close_to_tell": 1}}, "all methods": {"on_each_member's_sign": {"agree": 2, "disagree": 0}, "on_each_pair's_order": {"agree": 0, "disagree": 0, "too_close_to_tell": 1}}, "HSE06-D3(BJ) against r²SCAN+rVV10": {"on_each_member's_sign": {"agree": 2, "disagree": 0}, "on_each_pair's_order": {"agree": 0, "disagree": 0, "too_close_to_tell": 1}, "mean_difference": 0.075, "mean_absolute_difference_as_percent_of_the_mean_size": 4.2, "mean_absolute_difference_in_changes_between_members_as_percent_of_their_mean_size": 75.0}, "rev-vdW-DF2 against r²SCAN+rVV10": {"on_each_member's_sign": {"agree": 2, "disagree": 0}, "on_each_pair's_order": {"agree": 0, "disagree": 0, "too_close_to_tell": 1}, "mean_difference": -0.055, "mean_absolute_difference_as_percent_of_the_mean_size": 3.1, "mean_absolute_difference_in_changes_between_members_as_percent_of_their_mean_size": 75.0}, "CCSD(T) on a cluster against r²SCAN+rVV10": {"on_each_member's_sign": {"agree": 2, "disagree": 0}, "on_each_pair's_order": {"agree": 1, "disagree": 0}, "mean_difference": 0.205, "mean_absolute_difference_as_percent_of_the_mean_size": 11.4, "mean_absolute_difference_in_changes_between_members_as_percent_of_their_mean_size": 41.7}, "RPBE against r²SCAN+rVV10": {"on_each_member's_sign": {"agree": 2, "disagree": 0}, "on_each_pair's_order": {"agree": 0, "disagree": 0, "too_close_to_tell": 1}, "mean_difference": 0.175, "mean_absolute_difference_as_percent_of_the_mean_size": 9.7, "mean_absolute_difference_in_changes_between_members_as_percent_of_their_mean_size": 125.0}, "ωB97M-V on a cluster against r²SCAN+rVV10": {"on_each_member's_sign": {"agree": 2, "disagree": 0}, "on_each_pair's_order": {"agree": 1, "disagree": 0}, "mean_difference": 0.09, "mean_absolute_difference_as_percent_of_the_mean_size": 5.0, "mean_absolute_difference_in_changes_between_members_as_percent_of_their_mean_size": 33.3}}}, {"quantity": "the saddle's energy from the gas, in eV", "methods_and_checks": [{"for": ["CH₃F"], "about": "Plane-wave PAW DFT on slabs in VASP 6.6.1, with no zero-point terms. A learned potential proposed the structures, r²SCAN+rVV10 converged them, and any other method is a single point on those. Where 17 saddles from the same search were set against experiments, mostly for small molecules on silicon and metals, r²SCAN+rVV10's energy from the gas was off by 0.38 eV on average (70% of their mean size), and too low in 16. Against seven measured activation energies of eliminations from silanes, halodisilanes and germanes in the gas, r²SCAN+rVV10 with zero-point terms was off by 0.18 eV on average (8%), and missed our mark on the changes between like reactions (0.28 eV off, or about 100% of their mean size). On those molecules ωB97M-V (7%) and CCSD(T) (5%) met our marks. The highest step of one atom's removal didn't predict the measured activation energies of eight whole etches of Si and SiO₂, and missed our mark. Three of those, all by halogens or their atoms, had a stage for which no path to a stable product was found, and the other five were off by 0.8 eV on average (about 80%). These checks, and any counts of repeated searches, are from calculations in our DFT code, another code. The quickest 26 of 28 steps that were searched afresh in both codes had the same sort of outcome, though in one a search found only a part of the path. Their r²SCAN+rVV10 barriers and other energies differed by a mean 0.018 eV (under 2%), and by at most 0.05 eV but for two reaction energies (0.13 and 0.28 eV), whose searches probably found different products. The other 2 weren't compared. RPBE has no dispersion term, so can put a state that dispersion binds, as it does a large adsorbed molecule, far too high. The methods' agreement is therefore also counted without it."}, {"for": ["HCl", "HF", "H₂O"], "about": "Plane-wave PAW DFT on slabs in VASP 6.6.1, with no zero-point terms. A learned potential proposed the structures, r²SCAN+rVV10 converged them, and any other method is a single point on those. Where 17 saddles from the same search were set against experiments, mostly for small molecules on silicon and metals, r²SCAN+rVV10's energy from the gas was off by 0.38 eV on average (70% of their mean size), and too low in 16. Against seven measured activation energies of eliminations from silanes, halodisilanes and germanes in the gas, r²SCAN+rVV10 with zero-point terms was off by 0.18 eV on average (8%), and missed our mark on the changes between like reactions (0.28 eV off, or about 100% of their mean size). On those molecules ωB97M-V (7%) and CCSD(T) (5%) met our marks. The highest step of one atom's removal didn't predict the measured activation energies of eight whole etches of Si and SiO₂, and missed our mark. Three of those, all by halogens or their atoms, had a stage for which no path to a stable product was found, and the other five were off by 0.8 eV on average (about 80%). These checks, and any counts of repeated searches, are from calculations in our DFT code, another code. The quickest 26 of 28 steps that were searched afresh in both codes had the same sort of outcome, though in one a search found only a part of the path. Their r²SCAN+rVV10 barriers and other energies differed by a mean 0.018 eV (under 2%), and by at most 0.05 eV but for two reaction energies (0.13 and 0.28 eV), whose searches probably found different products. The other 2 weren't compared. RPBE has no dispersion term, so can put a state that dispersion binds, as it does a large adsorbed molecule, far too high. The methods' agreement is therefore also counted without it. A value “on a cluster” is a hybrid's on the slab, corrected to the named method on a cluster that is cut from it, and so isn't independent of that hybrid's."}], "members": [{"member": "CH₃F", "note": "No path was found."}, {"member": "HCl", "note": "Only a later part of the step has a saddle."}, {"member": "HF", "r²SCAN+rVV10": 1.04, "CCSD(T) on a cluster": 1.36, "HSE06-D3(BJ)": 1.23, "rev-vdW-DF2": 1.09, "RPBE": 1.63, "ωB97M-V on a cluster": 1.22}, {"member": "H₂O", "r²SCAN+rVV10": 1.15, "CCSD(T) on a cluster": 1.4, "HSE06-D3(BJ)": 1.24, "rev-vdW-DF2": 1.11, "RPBE": 1.62, "ωB97M-V on a cluster": 1.28}], "agreement": {"margin": 0.03, "all methods but CCSD(T) on a cluster and RPBE and ωB97M-V on a cluster": {"on_each_member's_sign": {"agree": 2, "disagree": 0}, "on_each_pair's_order": {"agree": 0, "disagree": 0, "too_close_to_tell": 1}}, "all methods": {"on_each_member's_sign": {"agree": 2, "disagree": 0}, "on_each_pair's_order": {"agree": 0, "disagree": 0, "too_close_to_tell": 1}}, "HSE06-D3(BJ) against r²SCAN+rVV10": {"on_each_member's_sign": {"agree": 2, "disagree": 0}, "on_each_pair's_order": {"agree": 0, "disagree": 0, "too_close_to_tell": 1}, "mean_difference": 0.14, "mean_absolute_difference_as_percent_of_the_mean_size": 12.8, "mean_absolute_difference_in_changes_between_members_as_percent_of_their_mean_size": 90.9}, "rev-vdW-DF2 against r²SCAN+rVV10": {"on_each_member's_sign": {"agree": 2, "disagree": 0}, "on_each_pair's_order": {"agree": 0, "disagree": 0, "too_close_to_tell": 1}, "mean_difference": 0.005, "mean_absolute_difference_as_percent_of_the_mean_size": 4.1, "mean_absolute_difference_in_changes_between_members_as_percent_of_their_mean_size": 81.8}, "CCSD(T) on a cluster against r²SCAN+rVV10": {"on_each_member's_sign": {"agree": 2, "disagree": 0}, "on_each_pair's_order": {"agree": 1, "disagree": 0}, "mean_difference": 0.285, "mean_absolute_difference_as_percent_of_the_mean_size": 26.0, "mean_absolute_difference_in_changes_between_members_as_percent_of_their_mean_size": 63.6}, "RPBE against r²SCAN+rVV10": {"on_each_member's_sign": {"agree": 2, "disagree": 0}, "on_each_pair's_order": {"agree": 0, "disagree": 0, "too_close_to_tell": 1}, "mean_difference": 0.53, "mean_absolute_difference_as_percent_of_the_mean_size": 48.4, "mean_absolute_difference_in_changes_between_members_as_percent_of_their_mean_size": 109.1}, "ωB97M-V on a cluster against r²SCAN+rVV10": {"on_each_member's_sign": {"agree": 2, "disagree": 0}, "on_each_pair's_order": {"agree": 1, "disagree": 0}, "mean_difference": 0.155, "mean_absolute_difference_as_percent_of_the_mean_size": 14.2, "mean_absolute_difference_in_changes_between_members_as_percent_of_their_mean_size": 45.5}}}, {"quantity": "the reaction energy, in eV", "methods_and_checks": [{"for": ["CH₃F"], "about": "Plane-wave PAW DFT on slabs in VASP 6.6.1, with no zero-point terms. A learned potential proposed the structures, r²SCAN+rVV10 converged them, and any other method is a single point on those. Where 17 saddles from the same search were set against experiments, mostly for small molecules on silicon and metals, r²SCAN+rVV10's energy from the gas was off by 0.38 eV on average (70% of their mean size), and too low in 16. Against seven measured activation energies of eliminations from silanes, halodisilanes and germanes in the gas, r²SCAN+rVV10 with zero-point terms was off by 0.18 eV on average (8%), and missed our mark on the changes between like reactions (0.28 eV off, or about 100% of their mean size). On those molecules ωB97M-V (7%) and CCSD(T) (5%) met our marks. The highest step of one atom's removal didn't predict the measured activation energies of eight whole etches of Si and SiO₂, and missed our mark. Three of those, all by halogens or their atoms, had a stage for which no path to a stable product was found, and the other five were off by 0.8 eV on average (about 80%). These checks, and any counts of repeated searches, are from calculations in our DFT code, another code. The quickest 26 of 28 steps that were searched afresh in both codes had the same sort of outcome, though in one a search found only a part of the path. Their r²SCAN+rVV10 barriers and other energies differed by a mean 0.018 eV (under 2%), and by at most 0.05 eV but for two reaction energies (0.13 and 0.28 eV), whose searches probably found different products. The other 2 weren't compared. RPBE has no dispersion term, so can put a state that dispersion binds, as it does a large adsorbed molecule, far too high. The methods' agreement is therefore also counted without it."}, {"for": ["HCl", "HF", "H₂O"], "about": "Plane-wave PAW DFT on slabs in VASP 6.6.1, with no zero-point terms. A learned potential proposed the structures, r²SCAN+rVV10 converged them, and any other method is a single point on those. Where 17 saddles from the same search were set against experiments, mostly for small molecules on silicon and metals, r²SCAN+rVV10's energy from the gas was off by 0.38 eV on average (70% of their mean size), and too low in 16. Against seven measured activation energies of eliminations from silanes, halodisilanes and germanes in the gas, r²SCAN+rVV10 with zero-point terms was off by 0.18 eV on average (8%), and missed our mark on the changes between like reactions (0.28 eV off, or about 100% of their mean size). On those molecules ωB97M-V (7%) and CCSD(T) (5%) met our marks. The highest step of one atom's removal didn't predict the measured activation energies of eight whole etches of Si and SiO₂, and missed our mark. Three of those, all by halogens or their atoms, had a stage for which no path to a stable product was found, and the other five were off by 0.8 eV on average (about 80%). These checks, and any counts of repeated searches, are from calculations in our DFT code, another code. The quickest 26 of 28 steps that were searched afresh in both codes had the same sort of outcome, though in one a search found only a part of the path. Their r²SCAN+rVV10 barriers and other energies differed by a mean 0.018 eV (under 2%), and by at most 0.05 eV but for two reaction energies (0.13 and 0.28 eV), whose searches probably found different products. The other 2 weren't compared. RPBE has no dispersion term, so can put a state that dispersion binds, as it does a large adsorbed molecule, far too high. The methods' agreement is therefore also counted without it. A value “on a cluster” is a hybrid's on the slab, corrected to the named method on a cluster that is cut from it, and so isn't independent of that hybrid's."}], "members": [{"member": "CH₃F", "r²SCAN+rVV10": 0.47, "HSE06-D3(BJ)": 0.6, "rev-vdW-DF2": 0.6, "RPBE": 1.41}, {"member": "HCl", "note": "Its own record lists a doubt.", "r²SCAN+rVV10": 0.45, "CCSD(T) on a cluster": 0.54, "HSE06-D3(BJ)": 0.43, "rev-vdW-DF2": 0.45, "RPBE": 0.86, "ωB97M-V on a cluster": 0.45}, {"member": "HF", "r²SCAN+rVV10": -0.18, "CCSD(T) on a cluster": -0.05, "HSE06-D3(BJ)": -0.04, "rev-vdW-DF2": -0.12, "RPBE": 0.2, "ωB97M-V on a cluster": -0.11}, {"member": "H₂O", "note": "It's to the lowest product found. The path's own is +0.28 eV in r²SCAN+rVV10.", "r²SCAN+rVV10": 0.22, "HSE06-D3(BJ)": 0.32, "rev-vdW-DF2": 0.24, "RPBE": 0.74}], "agreement": {"margin": 0.03, "all methods but RPBE and CCSD(T) on a cluster and ωB97M-V on a cluster": {"on_each_member's_sign": {"agree": 4, "disagree": 0}, "on_each_pair's_order": {"agree": 5, "disagree": 0, "too_close_to_tell": 1}}, "all methods": {"on_each_member's_sign": {"agree": 3, "disagree": 1}, "on_each_pair's_order": {"agree": 5, "disagree": 0, "too_close_to_tell": 1}}, "HSE06-D3(BJ) against r²SCAN+rVV10": {"on_each_member's_sign": {"agree": 4, "disagree": 0}, "on_each_pair's_order": {"agree": 5, "disagree": 0, "too_close_to_tell": 1}, "mean_difference": 0.0875, "mean_absolute_difference_as_percent_of_the_mean_size": 29.5, "mean_absolute_difference_in_changes_between_members_as_percent_of_their_mean_size": 23.4}, "rev-vdW-DF2 against r²SCAN+rVV10": {"on_each_member's_sign": {"agree": 4, "disagree": 0}, "on_each_pair's_order": {"agree": 5, "disagree": 0, "too_close_to_tell": 1}, "mean_difference": 0.0525, "mean_absolute_difference_as_percent_of_the_mean_size": 15.9, "mean_absolute_difference_in_changes_between_members_as_percent_of_their_mean_size": 19.7}, "RPBE against r²SCAN+rVV10": {"on_each_member's_sign": {"agree": 3, "disagree": 1}, "on_each_pair's_order": {"agree": 5, "disagree": 0, "too_close_to_tell": 1}, "mean_difference": 0.562, "mean_absolute_difference_as_percent_of_the_mean_size": 170.5, "mean_absolute_difference_in_changes_between_members_as_percent_of_their_mean_size": 82.1}, "CCSD(T) on a cluster against r²SCAN+rVV10": {"on_each_member's_sign": {"agree": 2, "disagree": 0}, "on_each_pair's_order": {"agree": 1, "disagree": 0}, "mean_difference": 0.11, "mean_absolute_difference_as_percent_of_the_mean_size": 34.9, "mean_absolute_difference_in_changes_between_members_as_percent_of_their_mean_size": 6.3}, "ωB97M-V on a cluster against r²SCAN+rVV10": {"on_each_member's_sign": {"agree": 2, "disagree": 0}, "on_each_pair's_order": {"agree": 1, "disagree": 0}, "mean_difference": 0.035, "mean_absolute_difference_as_percent_of_the_mean_size": 11.1, "mean_absolute_difference_in_changes_between_members_as_percent_of_their_mean_size": 11.1}}}, {"quantity": "the adsorption energy, in eV", "methods_and_checks": ["Plane-wave PAW DFT on slabs in VASP 6.6.1, with no zero-point terms. A learned potential proposed the structures, r²SCAN+rVV10 converged them, and any other method is a single point on those. Where 17 saddles from the same search were set against experiments, mostly for small molecules on silicon and metals, r²SCAN+rVV10's energy from the gas was off by 0.38 eV on average (70% of their mean size), and too low in 16. Against seven measured activation energies of eliminations from silanes, halodisilanes and germanes in the gas, r²SCAN+rVV10 with zero-point terms was off by 0.18 eV on average (8%), and missed our mark on the changes between like reactions (0.28 eV off, or about 100% of their mean size). On those molecules ωB97M-V (7%) and CCSD(T) (5%) met our marks. The highest step of one atom's removal didn't predict the measured activation energies of eight whole etches of Si and SiO₂, and missed our mark. Three of those, all by halogens or their atoms, had a stage for which no path to a stable product was found, and the other five were off by 0.8 eV on average (about 80%). These checks, and any counts of repeated searches, are from calculations in our DFT code, another code. The quickest 26 of 28 steps that were searched afresh in both codes had the same sort of outcome, though in one a search found only a part of the path. Their r²SCAN+rVV10 barriers and other energies differed by a mean 0.018 eV (under 2%), and by at most 0.05 eV but for two reaction energies (0.13 and 0.28 eV), whose searches probably found different products. The other 2 weren't compared. RPBE has no dispersion term, so can put a state that dispersion binds, as it does a large adsorbed molecule, far too high. The methods' agreement is therefore also counted without it. A value “on a cluster” is a hybrid's on the slab, corrected to the named method on a cluster that is cut from it, and so isn't independent of that hybrid's."], "members": [{"member": "HCl", "note": "Its own record lists a doubt. Its path starts with one bond already parted, for which no saddle was located.", "r²SCAN+rVV10": -0.52, "CCSD(T) on a cluster": -0.49, "HSE06-D3(BJ)": -0.51, "rev-vdW-DF2": -0.49, "RPBE": -0.16, "ωB97M-V on a cluster": -0.5}, {"member": "HF", "r²SCAN+rVV10": -0.7, "CCSD(T) on a cluster": -0.61, "HSE06-D3(BJ)": -0.63, "rev-vdW-DF2": -0.64, "RPBE": -0.36, "ωB97M-V on a cluster": -0.63}, {"member": "H₂O", "r²SCAN+rVV10": -0.71, "CCSD(T) on a cluster": -0.65, "HSE06-D3(BJ)": -0.65, "rev-vdW-DF2": -0.66, "RPBE": -0.35, "ωB97M-V on a cluster": -0.65}], "agreement": {"margin": 0.03, "all methods but CCSD(T) on a cluster and RPBE and ωB97M-V on a cluster": {"on_each_member's_sign": {"agree": 3, "disagree": 0}, "on_each_pair's_order": {"agree": 2, "disagree": 0, "too_close_to_tell": 1}}, "all methods": {"on_each_member's_sign": {"agree": 3, "disagree": 0}, "on_each_pair's_order": {"agree": 2, "disagree": 0, "too_close_to_tell": 1}}, "HSE06-D3(BJ) against r²SCAN+rVV10": {"on_each_member's_sign": {"agree": 3, "disagree": 0}, "on_each_pair's_order": {"agree": 2, "disagree": 0, "too_close_to_tell": 1}, "mean_difference": 0.0467, "mean_absolute_difference_as_percent_of_the_mean_size": 7.3, "mean_absolute_difference_in_changes_between_members_as_percent_of_their_mean_size": 31.6}, "rev-vdW-DF2 against r²SCAN+rVV10": {"on_each_member's_sign": {"agree": 3, "disagree": 0}, "on_each_pair's_order": {"agree": 2, "disagree": 0, "too_close_to_tell": 1}, "mean_difference": 0.0467, "mean_absolute_difference_as_percent_of_the_mean_size": 7.3, "mean_absolute_difference_in_changes_between_members_as_percent_of_their_mean_size": 15.8}, "CCSD(T) on a cluster against r²SCAN+rVV10": {"on_each_member's_sign": {"agree": 3, "disagree": 0}, "on_each_pair's_order": {"agree": 2, "disagree": 0, "too_close_to_tell": 1}, "mean_difference": 0.06, "mean_absolute_difference_as_percent_of_the_mean_size": 9.3, "mean_absolute_difference_in_changes_between_members_as_percent_of_their_mean_size": 31.6}, "RPBE against r²SCAN+rVV10": {"on_each_member's_sign": {"agree": 3, "disagree": 0}, "on_each_pair's_order": {"agree": 2, "disagree": 0, "too_close_to_tell": 1}, "mean_difference": 0.353, "mean_absolute_difference_as_percent_of_the_mean_size": 54.9, "mean_absolute_difference_in_changes_between_members_as_percent_of_their_mean_size": 10.5}, "ωB97M-V on a cluster against r²SCAN+rVV10": {"on_each_member's_sign": {"agree": 3, "disagree": 0}, "on_each_pair's_order": {"agree": 2, "disagree": 0, "too_close_to_tell": 1}, "mean_difference": 0.05, "mean_absolute_difference_as_percent_of_the_mean_size": 7.8, "mean_absolute_difference_in_changes_between_members_as_percent_of_their_mean_size": 26.3}}}]}